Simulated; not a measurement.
{"formula": "Ca2HfTiAs4", "space_group": "P2/m", "property": "electric field gradients and quadrupole couplings", "method": {"name": "r²SCAN", "program": "dft", "known_error": "In our tests on 74 crystals, 83 quadrupole couplings of various elements lay typically 10% from the measured ones, and within 25% four times in five, though small ones can be far off."}, "notes": ["The gradients are for atoms at rest. Vzz is the tensor's principal value of largest size. A coupling is the size of eQVzz/h, for the isotope's tabulated quadrupole moment Q (Stone, IAEA, INDC(NDS)-0833, 2021). A site's number counts its element's sites in the structure's order.", "Spin–orbit coupling is left out, which can move the gradients at and beside Hf. In our tests it moved some heavy elements' by next to nothing, and Bi's in Bi₂Se₃ by over half."], "caution": "Some of these results are doubtful; see the notes after them.", "values": {"sites": {"Ca1": {"Vzz_1e21_V_per_m2": -0.16, "asymmetry": 0.38, "isotope": "43Ca", "quadrupole_coupling_size_MHz": 0.158, "highest_NQR_line_MHz": 0.033}, "Ca2": {"Vzz_1e21_V_per_m2": 0.13, "asymmetry": 0.94, "isotope": "43Ca", "quadrupole_coupling_size_MHz": 0.127, "highest_NQR_line_MHz": 0.025}, "Hf": {"Vzz_1e21_V_per_m2": -5.32, "asymmetry": 0.11, "isotope": "177Hf", "quadrupole_coupling_size_MHz": 434, "highest_NQR_line_MHz": 92.8}, "Ti": {"Vzz_1e21_V_per_m2": -1.25, "asymmetry": 0.06, "isotope": "49Ti", "quadrupole_coupling_size_MHz": 7.48, "highest_NQR_line_MHz": 1.6}, "As1": {"Vzz_1e21_V_per_m2": 3.79, "asymmetry": 0.66, "Vzz_axis": "at 12° to its shortest bond (to Ti)", "isotope": "75As", "quadrupole_coupling_size_MHz": 28.5, "highest_NQR_line_MHz": 15.2}, "As2": {"Vzz_1e21_V_per_m2": -3.96, "asymmetry": 0.36, "Vzz_axis": "at 77° to its shortest bond (to Ti)", "isotope": "75As", "quadrupole_coupling_size_MHz": 29.8, "highest_NQR_line_MHz": 15.2}}}, "structure": {"cell": {"a": 6.728, "b": 3.886, "c": 7.099, "beta": 108.43}, "sites": [["Ca", "1a", 0, 0, 0], ["Ca", "1e", 0.5, 0.5, 0], ["Hf", "1f", 0, 0.5, 0.5], ["Ti", "1g", 0.5, 0, 0.5], ["As", "2m", 0.2466, 0, 0.721], ["As", "2n", 0.2677, 0.5, 0.2838]], "relaxed_in": "r²SCAN", "starting_structure": "a calculated one from the Alexandria database"}, "ground_state": {"method": "r²SCAN", "program": "dft", "energy_above_hull_meV_per_atom": 8, "magnetic_order": "none"}, "notes_on_the_results": {"notes": ["By Löwdin's projections, As1's p orbital along the axis of Vzz holds 1.32 electrons, and the two across it 1.36 each on average; As2's p orbital along the axis of Vzz holds 1.37 electrons, and the two across it 1.33 each on average. These counts move charge from anions to cations, so they compare only between sites with like neighbours, and to about 0.03 electron. In our tests an imbalance of under 0.2 electron followed the gradient poorly.", "At Ca1, Ca2, Hf and Ti, a coarser mesh of k-points may change the gradient by up to a quarter, or by 0.04 × 10²¹ V/m² where it is small.", "Where the asymmetry is near 1, Vzz's sign and axis say little."]}, "run_times": {"this_property": ["r²SCAN single point with electric field gradients, 2 runs (8 atoms): 21 s (1,024 k-points) and 47 s (2,340 k-points) on 16 vCPUs (AMD EPYC).", "r²SCAN single point (8 atoms, 490 k-points): 17 s on 16 vCPUs (AMD EPYC).", "Together these used 23 vCPU-minutes."]}}